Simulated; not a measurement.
{"formula": "YSc2Se", "space_group": "Cmcm", "property": "a calculation that gave no result", "of": {"calculation": "magnetocrystalline anisotropy", "settings": {"functional": "r2SCAN", "self-consistent": false}}, "method": {"name": "magnetocrystalline anisotropy, for the crystal as relaxed in r²SCAN", "program": "dft"}, "caution": "The crystal's structure or ground state is in some doubt; see the notes after the results.", "structure": {"cell": {"a": 3.783, "b": 11.133, "c": 8.796}, "sites": [["Y", "4c", 0, 0.0587, 0.25], ["Sc", "8f", 0, 0.3579, 0.045], ["Se", "4c", 0, 0.7669, 0.25]], "relaxed_in": "r²SCAN", "starting_structure": "a calculated one from the Alexandria database"}, "ground_state": {"method": "r²SCAN", "program": "dft", "energy_above_hull_meV_per_atom": 102, "magnetic_order": "ferromagnetic", "kind_of_order_is_decided_in_this_method": false}, "notes_on_the_results": {"notes": ["The anisotropy is not settled, since the spins' response to spin–orbit coupling could not be solved.", "The remaining notes are on the crystal's structure and ground state.", "The magnetic order is undecided, since a rougher run with opposed spins, which are slight within the atomic spheres, ended near or below parallel spins and wasn't followed up. DFT often gives a metal weak moments that the real one lacks, so this one's may not be real."]}, "run_times": {"this_calculation": ["r²SCAN single point with force-theorem magnetic anisotropy, stopped by an error (8 atoms, 300 k-points, spin-polarised): 46 s on 16 vCPUs (Intel Xeon)."]}}